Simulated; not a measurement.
{"formula": "Ca2GaGeN", "space_group": "P2_1/m", "property": "relaxed structure and formation energy", "method": {"name": "r²SCAN", "program": "dft", "known_error": "On compounds other than oxides and halides in our tests, it missed measured formation enthalpies by 0.06 eV per atom and volumes by 1.6% on average. Its competing phases and elements may have used any of our builds. Put on one zero, their energies agreed within 0.13 meV per atom in nine of ten, but about one magnetic run in fifty ended in another state."}, "notes": ["A learned potential took the relaxation's first steps, and DFT finished it. No distortion of lower symmetry was looked for, except any that an order of spins or orbitals brings, so the crystal may be unstable against one.", "The hull is built from a list of measured and predicted phases of these elements, in the same method. Most of those were relaxed by a learned potential and then loosely by DFT, which in a few left the potential's cell as it was.", "A label such as Ca1 counts that element's sites, in the structure's order.", "Our list of phases has no other structure of this formula, so none was compared."], "caution": "Some of these results are doubtful; see the notes after them.", "values": {"formation_energy_eV_per_atom": -0.85, "energy_above_hull_meV_per_atom": 0, "cohesive_energy_eV_per_atom": 3.98, "band_gap_eV": 0.11, "gap_is_direct": false, "least_direct_gap_eV": 0.95, "density_g_per_cm3": 3.89, "volume_Å3_per_atom": 20.18, "magnetic_order": "none", "dimensions_of_bonding": 3, "is_polar": false, "nearest_neighbours_Å": {"Ga–N": 1.88, "Ca–N": 2.32, "Ga–Ge": 2.4}, "neighbours": {"Ca1": "2 N at 2.55 Å (100° apart), 3 Ga (2 at 3.11 and 1 at 3.25 Å) and 3 Ge (1 at 3.14 and 2 at 3.20 Å) [1 more Ge at 3.60 Å]", "Ca2": "3 N (1 at 2.32 and 2 at 2.60 Å), 3 Ga (2 at 3.13 and 1 at 3.26 Å) and 2 Ge at 3.22 Å [1 more Ge at 3.56 Å]", "Ga": "1 N at 1.88 Å, 2 Ge at 2.40 Å and 6 Ca at 3.11 to 3.26 Å", "Ge": "2 Ga at 2.40 Å (109° apart) and 5 Ca (1 at 3.14, 2 at 3.20 and 2 at 3.22 Å) [2 more Ca at 3.56 to 3.60 Å]", "N": "1 Ga at 1.88 Å and 5 Ca (1 at 2.32, 2 at 2.55 and 2 at 2.60 Å) [NGaCa₅ octahedron, uneven bonds, angles 81 to 100°]"}, "shortest_distances_of_other_pairs_Å": {"Ca–Ca": 3.34, "Ga–Ga": 3.91, "Ge–Ge": 3.91}, "lowest_mixture_of_other_formulas": [{"formula": "Ca3Ga2Ge2", "space_group": "Immm", "share_of_atoms": 0.467, "formation_energy_eV_per_atom": -0.706, "structure_is_by_analogy": true}, {"formula": "Ca2GeN2", "space_group": "P4_2/mbc", "share_of_atoms": 0.333, "formation_energy_eV_per_atom": -0.97, "structure_is_from": "the Materials Project"}, {"formula": "CaGaN", "space_group": "P4/nmm", "share_of_atoms": 0.2, "formation_energy_eV_per_atom": -0.861, "structure_is_from": "the Materials Project"}], "energy_above_that_mixture_meV_per_atom": -25}, "structure": {"cell": {"a": 6.644, "b": 3.91, "c": 8.175, "beta": 108.13}, "sites": [["Ca", "2e", 0.1799, 0.25, 0.3725], ["Ca", "2e", 0.1942, 0.25, 0.9673], ["Ga", "2e", 0.5327, 0.25, 0.7516], ["Ge", "2e", 0.6879, 0.25, 0.3017], ["N", "2e", 0.8307, 0.25, 0.8303]], "relaxed_in": "r²SCAN", "before_relaxation": {"source": "a calculated one, made by putting other elements into a structure from the Materials Project or the Crystallography Open Database and relaxing it with the learned potential PET-OMat", "space_group": "P2_1/m", "cell": {"a": 6.673, "b": 3.945, "c": 8.254, "beta": 108.15}, "sites": [["Ca", "2e", 0.1761, 0.25, 0.3714], ["Ca", "2e", 0.1963, 0.25, 0.9692], ["Ga", "2e", 0.5341, 0.25, 0.7473], ["Ge", "2e", 0.6908, 0.25, 0.3045], ["N", "2e", 0.8339, 0.25, 0.8306]]}}, "notes_on_the_results": {"notes": ["With a gap as narrow as this crystal's, r²SCAN can put the wrong valley lowest, as it does in Ge.", "Through its 2 N, Ca1 shares an edge with 1 Ca, and corners with 6 Ca (Ca–N–Ca 97 to 175°). Through its 3 N, Ca2 shares edges with 3 Ca, and corners with 6 Ca (Ca–N–Ca 97 to 175°). That count leaves out Ga and Ge.", "The formation energy is relative to fcc Ca, α-Ga, diamond Ge and N₂ molecules.", "The relaxed crystal is itself among the listed phases, one from Alexandria.", "No moments survive from a start with parallel spins.", "The band gap is indirect, from Γ to a point near k = (0.37, 0.5, −0.37). The least direct gap lies at Γ. Here k is in the reciprocal axes of the conventional cell.", "In r²SCAN, a gap as narrow as this crystal's is often half the real one, or less."]}, "run_times": {"relaxation_and_ground_state": ["r²SCAN single point, 4 runs (10 atoms): from 9 s (60 k-points, light settings) to 21 s (192 k-points) on 4 vCPUs (AMD EPYC), summing to 58 s.", "r²SCAN relaxation (10 atoms, 96 k-points, 6 steps): 10 s on 16 vCPUs (AMD EPYC).", "r²SCAN single point with band energies (10 atoms, 120 k-points, bands at 193 k-points): 10 s on 16 vCPUs (AMD EPYC).", "r²SCAN single point with band energies, 2 runs (10 atoms, 120 k-points): 14 s (bands at 10 k-points) and 15 s (bands at 26 k-points) on 4 vCPUs (AMD EPYC).", "Together these used 11 vCPU-minutes."]}}